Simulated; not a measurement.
{"property": "XPS core-level shifts at a defect", "host": "α-Al₂O₃", "formula": "Al2O3", "space_group": "R-3c", "defect": "Ge on a site of Al next to Y on a site of Al", "symbol": "Ge_Al–Y_Al(-1)", "charge": -1, "series": ["Core-level shifts of Ge in α-Al₂O₃", "Core-level shifts of Y in α-Al₂O₃", "Core-level shifts of the host's atoms around a guest on a site of Al next to Y on a site of Al in α-Al₂O₃"], "method": "Every value is calculated by DFT, and not measured, in the plane-wave PAW program VASP 6.6.1. The cell has 190 sites, on a lattice from r²SCAN in our DFT code, with one mean-value k-point, a cutoff of 410 eV, a finer grid for the density than usual and the PAW files Al_GW, Ge_d_GW, O and Y_sv. The start is the lowest state of this charge in an earlier search of many sites, shapes and spins, in r²SCAN and HSE06. Its relaxation is in the meta-GGA r²SCAN, as a closed shell. That state's bonds, charges and core levels are used to choose at most three atoms, within 5.5 Å of the defect. On that structure, r²SCAN, the screened hybrid HSE06 and the GGA PBEsol give each one's binding energy as the difference of two total energies (ΔSCF), without and with a whole core hole. Its electron leaves the cell, the valence electrons relax, and the atoms and the other core electrons are held. The hole has no spin, and there is no spin–orbit coupling. Such an energy holds a constant of the PAW file, so only its shift is given, from a reference in the same supercell. Our own code aligns each cell with the perfect one by its far atoms' core levels, and takes out the potential of a charged defect's images, as Kumagai and Oba's point charges (Phys. Rev. B 89, 195205) in the crystal's calculated static permittivity. Bader charges are from critic2, with the smooth valence density summed in the whole density's basins, so they can differ from all-electron ones. The warm-ups start from neutral atoms' density, which in a charged cell draws a harmless warning from VASP's mixer (BRMIX).", "definitions": "A positive shift is to a higher binding energy. It's that between two peaks of one sample, with one Fermi level, in the limit of few defects. A defect that moves the Fermi level also moves all the peaks together, which isn't counted. A charged defect's own potential is counted, with no screening by free carriers or by a nearby defect of the other sign. The initial-state part is from the Kohn–Sham core level in the ground state, and the screening part is the rest, which is negative where the electrons screen the hole better than at the reference. The final state is the one that an SCF with a closed shell reached, and there are no satellites, widths or intensities. Few atoms lie beside a dilute defect, so a shift doesn't show that its peak could be seen. A small v is a vacancy.", "lab_check": "This method missed its lab check, whose mark was a mean miss of 25%. On 36 shifts of a host's atom with one or two known bonds changed, r²SCAN's mean miss was 0.63 eV, or 56% of the measured shifts' mean size (59% in HSE06 and 52% in PBEsol). Of the 34 that were measured at 0.3 eV or more, it gave 33 the right sign and 1 almost no shift, but it gave the smaller shift of Si–H in silicon the wrong sign. All are lines of O, C, Si, Ge or As, so no metal's line was checked, and none was measured at a lone defect in a bulk crystal. They are of the same bond at a surface, at an interface or in a film, where its strain, screening and charge differ. Our shift was too large in 13 of the 14 where our defect was charged (mostly O–H), and too small in 15 of the 22 where it was neutral. On 6 shifts between two forms of a guest, mostly in heavily doped or implanted samples, r²SCAN's mean miss was 2.55 eV (89%), with every sign right. Most of that miss is from two shifts in SiO₂ between forms of opposite charge, which it made about 2.5 times too large.", "known_error": "In our tests in r²SCAN, a cell about twice as large moved 35 shifts at 16 charged defects by a mean 0.02 eV (1.5% of their mean size) and at most 0.08, and 12 shifts at 6 neutral ones by a mean 0.04 eV (6%) and at most 0.15, at a deep defect in silicon. A cutoff of 600 eV with harder PAW files for the light elements moved 20 shifts by a mean 0.01 eV (0.7%). Like atoms' core levels in the perfect cells differ by up to 0.04 eV, and mostly by under 0.01, so a shift of under 0.1 eV means little. Searching 61 defects again, with three times the random moves, found a lower state at 7 of their 183 stable charges (4%).", "lines": [{"line": "Ge 2p", "atom": "Ge1", "which": "the defect's own Ge", "neighbours_in_r²SCAN": "6 O at 2.06 to 2.32 Å", "Bader_charge_in_r²SCAN_e": 1.36, "against": "the line of Ge_Al(+1) in the same crystal", "shift_eV": {"r²SCAN": -3.03, "HSE06": -2.96, "PBEsol": -2.86}, "agreement_between_methods": "The three methods agree on the sign. They span 0.17 eV, or 6% of their mean size.", "parts_in_r²SCAN_eV": {"initial_state": -2.91, "screening": -0.12}, "alignment_and_images_included_in_r²SCAN_eV": -0.62, "reference_sites_in_r²SCAN": [{"neighbours": "6 O at 1.85 to 1.96 Å", "Bader_charge_e": 2.52}]}, {"line": "Y 3d", "atom": "Y2", "which": "the defect's own Y", "neighbours_in_r²SCAN": "9 O at 2.05 to 3.07 Å", "Bader_charge_in_r²SCAN_e": 2.17, "against": "the line of Y_Al(0) in the same crystal", "shift_eV": {"r²SCAN": -0.42, "HSE06": -0.4, "PBEsol": -0.43}, "agreement_between_methods": "The three methods agree on the sign. They span 0.03 eV, or 7% of their mean size.", "parts_in_r²SCAN_eV": {"initial_state": -0.32, "screening": -0.1}, "alignment_and_images_included_in_r²SCAN_eV": -0.31, "reference_sites_in_r²SCAN": [{"neighbours": "6 O at 2.06 to 2.29 Å", "Bader_charge_e": 2.18}]}, {"line": "O 1s", "atom": "O3", "which": "the O whose bonds the defect changes most, or one of several such, which is on or near a site of its own, 2.0 Å from the nearest part of the defect", "neighbours_in_r²SCAN": "2 Al at 1.80 to 1.92 Å, 1 Y at 2.05 Å and 1 Ge at 2.16 Å", "Bader_charge_in_r²SCAN_e": -1.53, "against": "the line of O in the perfect crystal", "shift_eV": {"r²SCAN": -1.37, "HSE06": -1.34, "PBEsol": -1.32}, "agreement_between_methods": "The three methods agree on the sign. They span 0.05 eV, or 4% of their mean size.", "parts_in_r²SCAN_eV": {"initial_state": -0.89, "screening": -0.48}, "alignment_and_images_included_in_r²SCAN_eV": -0.28, "reference_sites_in_r²SCAN": [{"neighbours": "4 Al at 1.86 to 1.97 Å", "Bader_charge_e": -1.68}]}], "structure_in_r²SCAN": {"shape": "One Ge lies on a 6-fold site of Al, with 6 O at 2.06 to 2.32 Å. One Y lies 0.35 Å from a 6-fold site of Al, with 8 O at 2.05 to 3.06 Å. Those two atoms are 3.46 Å apart.", "largest_force_eV_per_Å": 0.02, "triplet_above_the_closed_shell_at_this_structure_and_k_point_eV": 3.41, "nearest_and_most_shifted_atoms": {"columns": "atom, x, y and z (Å from the defect's middle), Bader charge (e), and initial-state shift (eV; Al 2p, Ge 2p, O 1s and Y 3d) from its own site in the perfect crystal, or for one of the defect's own atoms from its reference", "rows": ["Ge1 0.032 -1.376 -1.046 +1.36 -2.91", "Y2 -0.032 1.376 1.047 +2.17 -0.32", "O3 0.979 -0.348 0.595 -1.53 -0.89", "O4 1.985 -1.216 -1.670 -1.61 -0.86", "O5 -2.029 1.567 0.532 -1.61 -0.65", "O6 1.055 3.062 0.510 -1.61 -0.56", "O7 -0.924 -3.138 -1.640 -1.62 -1.05", "O8 -1.113 0.369 -1.565 -1.62 -0.77", "O9 -0.734 0.069 2.789 -1.63 -0.69", "O10 0.699 -2.770 0.658 -1.62 -0.85", "O11 1.504 1.464 2.779 -1.64 -0.59", "O12 -0.824 2.711 2.768 -1.64 -0.58", "O13 -1.549 -1.256 0.653 -1.63 -0.60", "Al14 -0.049 -4.129 -0.280 +2.52 -0.53", "Al15 -0.002 -1.419 1.845 +2.52 -0.50", "Al16 2.489 -0.002 -0.313 +2.52 -0.54", "O17 -3.263 1.354 -1.647 -1.67 -0.65"]}, "references": {"Ge_Al(+1)": "One Ge lies on a 6-fold site of Al, with 6 O at 1.85 to 1.96 Å.", "Y_Al(0)": "One Y lies 0.32 Å from a 6-fold site of Al, with 6 O at 2.06 to 2.29 Å."}, "primitive_cell_Å": ["-4.7596 0.0000 0.0000", "2.3798 -4.1219 0.0000", "-2.3798 1.3740 4.3321"], "supercell_matrix": [[-2, -3, -1], [0, 2, -1], [3, 0, -1]], "nearest_image_Å": 12.7}, "run_times": ["r²SCAN relaxation in VASP, with core levels and a triplet's single point, 3 runs (190 atoms): 565 to 1,007 s each on 16 vCPUs (AMD EPYC, Intel Xeon).", "r²SCAN relaxation of the perfect cell in VASP, with core levels (190 atoms): 185 s on 16 vCPUs (Intel Xeon).", "r²SCAN single point in VASP, and its Bader charges in critic2, 4 runs (190 atoms): 328 to 524 s each on 16 vCPUs (AMD EPYC, Intel Xeon).", "r²SCAN single points without a core hole and with each, in VASP, from a semilocal warm-up, 4 runs (190 atoms): 386 to 1,202 s each on 16 vCPUs (AMD EPYC).", "HSE06 single point without a core hole, in VASP, from a semilocal warm-up, 4 runs (190 atoms): 898 to 1,440 s each on 16 vCPUs (AMD EPYC, Intel Xeon).", "HSE06 single point with a core hole, in VASP, from a semilocal warm-up, 6 runs (190 atoms): 934 to 1,767 s each on 16 vCPUs (AMD EPYC, Intel Xeon).", "PBEsol single points without a core hole and with each, in VASP, from a semilocal warm-up, 4 runs (190 atoms): 163 to 442 s each on 16 vCPUs (AMD EPYC, Intel Xeon).", "PBEsol single point without a core hole, in VASP, from a semilocal warm-up (190 atoms): 137 s on 16 vCPUs (AMD EPYC)."]}